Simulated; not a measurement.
{"formula": "ZrCo2", "space_group": "Fd-3m", "property": "relaxed structure and ground state", "method": {"name": "revPBE+D3", "program": "dft", "in_general": "The crystal is relaxed with density functional theory in a plane-wave PAW code, using revPBE+D3, with spin. That is revPBE, a GGA functional, with the D3(BJ) correction for dispersion forces. DFT starts from a learned potential's guess (PET-MAD or PET-OMat) where that lies near the starting structure, and from the starting structure too where the guess goes far. A few collinear magnetic orders are tried wherever a moment survives, and the relaxation keeps the starting symmetry unless such an order lowers it. All this is at 0 K, for perfectly ordered crystals, without zero-point energy, spin–orbit coupling or a Hubbard U."}, "notes": ["This is the lowest state found from six collinear starts."], "values": {"volume_Å3_per_atom": 13.08, "density_g_per_cm3": 8.85, "formation_energy_eV_per_atom": -0.375, "band_gap_eV": 0.0, "magnetic_order": "none"}, "structure": {"origin_choice": 2, "cell": {"a": 6.795}, "sites": [["Zr", "8a", 0.125, 0.125, 0.125], ["Co", "16d", 0.5, 0.5, 0.5]], "relaxed_in": "revPBE+D3", "starting_structure": "a measured one from the Crystallography Open Database", "before_relaxation": {"space_group": "Fd-3m", "origin_choice": 2, "cell": {"a": 6.933}, "sites": [["Zr", "8a", 0.125, 0.125, 0.125], ["Co", "16d", 0.5, 0.5, 0.5]]}}, "measured": ["Measured at an unlisted temperature: a = 6.933 Å (Journal of Alloys and Compounds 356, 69, 2003; COD 1532069). The relaxed volume is 5.8% smaller."], "notes_on_the_results": {"notes": ["Relaxed ZrCo₂: space group Fd-3m, 6 atoms in the primitive cell, 13.08 Å³ per atom, 8.85 g/cm³", "Neighbours: Zr has 12 Co at 2.82 Å and 4 Zr at 2.94 Å. Co has 6 Co at 2.40 Å and 6 Zr at 2.82 Å [icosahedron].", "Formation energy: −0.375 eV per atom, from hcp Zr (space group P6_3/mmc) and ferromagnetic hcp Co (space group P6_3/mmc).", "Magnetism: no moments.", "Band gap (revPBE+D3): none, so it is a metal. The density of states at the Fermi level, averaged over about 0.1 eV, is 1.25 per eV per atom."]}, "run_times": {"this_calculation": ["revPBE+D3 single point, 13 runs: from 3 s (6 atoms, 432 k-points, spin-polarised, light settings) to 24 s (12 atoms, 256 k-points, spin-polarised, light settings) on 4 vCPUs, summing to 2.1 min.", "revPBE+D3 relaxation, 2 runs (6 atoms, 8×8×8 k-mesh, spin-polarised): 12 s (7 steps) and 27 s (6 steps) on 4 vCPUs.", "revPBE+D3 single point with band energies (6 atoms, 8×8×8 k-mesh, bands at 108 k-points): 4 s on 4 vCPUs (AMD EPYC).", "s-dftd3, D3 dispersion energies at several volumes (6 atoms): 1 s on 4 vCPUs (AMD EPYC).", "Together these used 12 vCPU-minutes."]}}